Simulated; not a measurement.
{"formula": "FeCrO4F", "space_group": "C2/c", "property": "magnetic ordering temperature, exchange couplings and magnons", "method": {"name": "r²SCAN linear response, with a classical Monte Carlo", "program": "The DFT code and UppASD 6.0.2"}, "notes": ["The spins are turned slightly, with all the electrons free to relax, and the energy is mapped on E = −Σ J e·e over pairs of unit vectors, so a positive J favours parallel spins.", "The magnons are from linear spin-wave theory without anisotropy.", "The response leaves out the U with which the crystal was relaxed.", "The Curie–Weiss temperature is much rougher than an ordering temperature, and can have the wrong sign where couplings compete.", "A coupling's neighbours are the number of such pairs that an atom of its first site has, on average.", "With the same couplings, quantum spins S would have mean-field and Curie–Weiss temperatures (S + 1)/S times as large as these classical ones.", "The remaining notes are on the crystal's structure and ground state.", "In our tests on oxides, the gap in r²SCAN with a U missed measured ones by 0.5 eV on average, and was about as often too wide as too narrow.", "r²SCAN+U can choose the wrong magnetic order, or give one to a crystal that really has none."], "values": {"neel_temperature_K": 109, "mean_field_temperature_K": 352, "curie_weiss_temperature_K": -365, "model_keeps_the_order": true, "magnon_bandwidth_meV": 41, "fastest_magnon_speed_km_per_s": 22, "slowest_magnon_speed_km_per_s": 3.0, "mean_spins_with_what_they_induce_μB": {"Fe": 4.9}, "chief_couplings": [{"pair": "Fe–Fe", "distance_Å": 3.75, "neighbours": 2, "spins": "opposed", "J_meV": -41.4}, {"pair": "Fe–Fe", "distance_Å": 5.31, "neighbours": 4, "spins": "parallel", "J_meV": -1.3}, {"pair": "Fe–Fe", "distance_Å": 5.33, "neighbours": 2, "spins": "opposed", "J_meV": -3.3}, {"pair": "Fe–Fe", "distance_Å": 5.33, "neighbours": 2, "spins": "opposed", "J_meV": -0.1}, {"pair": "Fe–Fe", "distance_Å": 6.63, "neighbours": 2, "spins": "opposed", "J_meV": -1.4}, {"pair": "Fe–Fe", "distance_Å": 7.51, "neighbours": 2, "spins": "parallel", "J_meV": 1.8}]}, "structure": {"cell": {"a": 7.65, "b": 7.434, "c": 7.507, "beta": 119.99}, "sites": [["Fe", "4a", 0, 0, 0], ["Cr", "4e", 0, 0.3853, 0.25], ["O", "8f", 0.0124, 0.2562, 0.4327], ["O", "8f", 0.2019, 0.4875, 0.8434], ["F", "4e", 0, 0.9299, 0.25]], "relaxed_in": "r²SCAN+U (U = 2.5 eV on Fe and 1 eV on Cr)", "starting_structure": "a calculated one from the Open Quantum Materials Database"}, "ground_state": {"method": "r²SCAN+U", "program": "dft", "energy_above_hull_meV_per_atom": 0, "magnetic_order": "antiferromagnetic"}, "notes_on_the_results": {"notes": ["In this calculation it is an insulator.", "All of one atom's couplings add up to: Fe +91.0 meV. In such a sum each counts as positive where it favours this order. The model fades them out between 7 and 14 Å, and each sum is of the faded ones, though the chief couplings are given whole. In the model, parallel spins lie 93 meV per spin above this order, with the structure held.", "In the model this order is stable against every small turn, so no spiral, canting or other order lies lower.", "The response is on a k-mesh of 64 points, with a smearing of 0.05 eV.", "For Cr, Mn, Fe and Ni, r²SCAN's couplings are usually too strong (judging by Alaei et al., arXiv:2504.15764). Classical spins order too low, which partly hides that in the temperature.", "The remaining notes are on the crystal's structure and ground state.", "The crystal's relaxation began in space group P-1 with 14 atoms in the primitive cell, and ended within 0.03 Å of the higher symmetry of space group C2/c."]}, "run_times": {"this_property": ["r²SCAN single point (28 atoms, 48 k-points, spin-polarised, light settings): 11 s on 16 vCPUs (AMD EPYC).", "r²SCAN single point with exchange couplings (28 atoms, 4×4×4 k-mesh, spin-polarised): 3.6 min on 16 vCPUs (Intel Xeon).", "UppASD, classical Heisenberg Monte Carlo temperature scan with the model's ground state and spin waves (4 spins and 232 couplings per cell, supercells of some thousands of spins): 2.3 min on 2 vCPUs (AMD EPYC).", "Together these used 65 vCPU-minutes."]}}